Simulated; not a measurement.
{"formula": "CaYMg", "space_group": "P4/nmm", "property": "plasma frequency and Fermi velocity", "method": {"name": "r²SCAN", "program": "The DFT code and BoltzTraP2 26.3.1", "known_error": "In our tests on 28 metals, its plasma frequencies missed the measured ones by 13% in the median and were mostly too high, most of all in the magnets Fe and FeSn, at 1.7 and 2.6 times the measured."}, "notes": ["BoltzTraP2 interpolated the bands from 420 irreducible k-points. The sums over the Fermi surface are at 300 K, without spin–orbit coupling. The plasma frequency is Drude's, unscreened. All electrons are taken to have one mean free path λ, which isn't calculated. Correlations that make electrons heavier are left out.", "These are the figures of the magnetic order that is given, and can change much with that order.", "The remaining notes are on the crystal's structure and ground state.", "r²SCAN can give a metal moments that are too large, or that the real one lacks, and can choose the wrong order."], "values": {"plasma_frequency_eV": 2.26, "rms_fermi_velocity_1e5_m_per_s": 2.8, "resistivity_times_mean_free_path_1e-16_ohm_m2": 31.2, "lowest_plasma_frequency_eV": 0.8, "highest_plasma_frequency_eV": 2.71, "resistivity_times_mean_free_path_along_best_axis_1e-16_ohm_m2": 21.9, "resistivity_times_mean_free_path_along_worst_axis_1e-16_ohm_m2": 206}, "structure": {"origin_choice": 2, "cell": {"a": 3.896, "c": 12.912}, "sites": [["Ca", "2c", 0.25, 0.25, 0.1131], ["Y", "2c", 0.25, 0.25, 0.414], ["Mg", "2c", 0.25, 0.25, 0.7267]], "relaxed_in": "r²SCAN", "starting_structure": "a calculated one from the Alexandria database"}, "ground_state": {"method": "r²SCAN", "program": "dft", "energy_above_hull_meV_per_atom": 26, "magnetic_order": "antiferromagnetic"}, "notes_on_the_results": {"notes": ["The plasma frequency is 2.71 eV in the ab plane and 0.80 along c, with a root mean square of 2.26. On their own k-mesh, these sums have 0.82 states per eV and atom at the Fermi level.", "The resistivity times λ is 21.9 × 10⁻¹⁶ Ω m² in the ab plane and 206 along c, with a harmonic mean of 31.2."]}, "run_times": {"this_property": ["r²SCAN single point with band energies, 7 runs (12 atoms, 242 k-points, spin-polarised): from 30 s (bands at 36 k-points) to 84 s (bands at 420 k-points) on 16 vCPUs (AMD EPYC), summing to 7.0 min.", "BoltzTraP2, band interpolation and Boltzmann transport, 4 runs (12 atoms, 18 bands): from 5 s (36 irreducible k-points) to 12 s (165 irreducible k-points) on 4 vCPUs (AMD EPYC), summing to 34 s.", "Together these used 1.9 vCPU-hours."]}}